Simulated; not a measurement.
{"formula": "Bi4SiSe7", "space_group": "P-3m1", "property": "point defect", "of": {"defect": "Se vacancy", "site": ["Se", "2d", "1/3", "2/3", 0.655]}, "method": {"name": "HSE06 supercell at one k-point, with the atoms held where r²SCAN+rVV10 left them after a search in PBEsol, and corrected for its size", "program": "VASP 6.6.1, with our DFT code for the band gap and the permittivities, our DFT code for the step to the valence-band top, and pydefect 0.10.1 for the correction", "known_error": "Seven anion vacancies' levels were 0.5 eV from measured ones on average. Any check of this hybrid's levels against measurement, here or in the notes, used r²SCAN's step from the supercell's highest filled level to the valence-band top. None was repeated with the hybrid's own step, which is used here. That step is calculated in our DFT code, and is taken to be the same in VASP."}, "notes": ["The remaining notes are on the crystal's structure and ground state.", "The ground state's two gaps alone don't show whether spin–orbit coupling has inverted the bands.", "Without spin–orbit coupling, the gap in r²SCAN+rVV10 of a compound of Pb, Bi or Po can be far wider than the real one, as it is in PbTe and Bi₂Te₃.", "With spin–orbit coupling a gap in r²SCAN+rVV10 is usually too narrow, unless the bands are inverted, so it needn't be nearer the real one than the gap without."], "caution": "Some of these results are doubtful; see the notes after them.", "structure": {"cell": {"a": 4.093, "c": 22.798}, "sites": [["Bi", "2d", "1/3", "2/3", 0.152], ["Bi", "2d", "1/3", "2/3", 0.4143], ["Si", "1a", 0, 0, 0], ["Se", "1b", 0, 0, 0.5], ["Se", "2c", 0, 0, 0.2214], ["Se", "2d", "1/3", "2/3", 0.655], ["Se", "2d", "1/3", "2/3", 0.9355]], "relaxed_in": "r²SCAN+rVV10", "starting_structure": "a calculated one from the Alexandria database"}, "values": {"host_band_gap_eV": 0.8, "stable_charges": [2, 0], "transition_levels": [{"charges": "+2/0", "above_valence_band_eV": 0.55, "below_conduction_band_eV": 0.26}]}, "ground_state": {"method": "r²SCAN+rVV10", "program": "our DFT code", "energy_above_hull_meV_per_atom": 112, "magnetic_order": "none"}, "notes_on_the_results": {"notes": ["By its imaginary polar vibration the perfect crystal would distort at 0 K, and these numbers are for the undistorted form.", "Charges from +2 to −2 were calculated, in a supercell of 84 atoms whose images lie 10.8 Å apart. There, at one mean-value k-point, away from Γ, VASP relaxed 16 defect structures with PBEsol, and then, with r²SCAN+rVV10, the best at each charge that the defect held. A relaxation stops, often at its first step in the second functional, once it is predicted to gain under 4 meV more in the first or 8 meV in the second, and that gain is counted. One that runs out of steps may have up to 50 meV left. The size correction (after Kumagai and Oba) uses a static permittivity taken as 17 to over 200 by axis. In our DFT code's perturbation theory with r²SCAN a polar vibration is imaginary, at 87i cm⁻¹, so the crystal has no static permittivity of its own, and that vibration is taken as real and very soft. Of three sites it is on the one that is lowest at a charge of 0, by 0.25 and 0.51 eV in PBEsol. Its other charges were started only there, and on another site its levels may differ. Of the four sites that Se has, only three were calculated.", "VASP then ran HSE06 on three of the defect's structures and on the perfect cell, with the atoms held. Those are the states that were stable in r²SCAN or might become so, and the hybrid hasn't tested any other charge. The valence-band top is the perfect cell's highest level, moved by HSE06's own step from its k-point to the true top, and the gap of 0.8 eV is HSE06's by our DFT code. These values leave out spin–orbit coupling, which narrows the ground state's gap by 0.49 eV. The step from the perfect cell's highest filled level to the valence-band top is 0.09 eV, by two HSE06 runs in our DFT code on r²SCAN+rVV10's structures: the perfect supercell at its one k-point, and the crystal's own cell on a k-mesh. Having only one k-point shifts that level, usually downwards through the exact exchange, and counting the step from it cancels that error.", "As the Fermi level rises through the gap, the defect's charge goes from +2 to 0. (+2/0) lies 0.55 eV above the valence-band top and 0.26 eV below the conduction-band bottom. It takes more than one electron at once (negative U), and there the charge +1 lies 0.12 eV higher. No negative state was found to be stable in the gap.", "Counting from the valence-band top, the study from r²SCAN+rVV10's energies, in the same gap, has (+2/0) at 0.35 eV. Not all of that study's levels are settled.", "At a charge of 0, its 3 nearest Bi (at first 2.84 Å away) move about 0.15 Å inwards. At a charge of +2, its 3 nearest Bi (at first 2.84 Å away) move about 0.15 Å outwards.", "At a charge of +2 a carrier has a wide orbital, which in so small a cell gains up to 0.06 eV too much by exchange with itself, so it may be bound that much less."]}, "run_times": {"this_property": ["Our DFT code, r²SCAN single point, 2 runs (12 atoms): 6 s (36 k-points) and 10 s (144 k-points) on 4 vCPUs (AMD EPYC).", "Our DFT code, r²SCAN single point with band energies (12 atoms, 144 k-points, bands at 72 k-points): 12 s on 16 vCPUs (AMD EPYC).", "Our DFT code, r²SCAN single point with band energies, 2 runs (12 atoms, 144 k-points): 12 s (bands at 12 k-points) and 13 s (bands at 20 k-points) on 4 vCPUs (AMD EPYC).", "Our DFT code, HSE06 single point with band energies (12 atoms, 98 k-points, bands at 5 k-points): 4.4 min on 16 vCPUs (AMD EPYC).", "Our DFT code, r²SCAN single point with band energies (12 atoms, 98 k-points, bands at 4 k-points): 14 s on 4 vCPUs (AMD EPYC).", "Our DFT code, r²SCAN DFPT Γ-point phonons, permittivity and Born charges with their ground state (12 atoms, 144 k-points, 441-point k-mesh for the density and further k-points of its own for the field's response): 2.2 min on 16 vCPUs (AMD EPYC).", "pydefect, finite-size charge corrections, 15 runs: 3 to 5 s each on 4 vCPUs, summing to 51 s.", "Our DFT code, HSE06 single point of the perfect supercell for the step to the valence-band top (84 atoms, 1 k-point): 33 s on 16 vCPUs (Intel Xeon).", "Our DFT code, HSE06 single point with band edges for the step to the valence-band top (12 atoms, 98 k-points): 14 s on 16 vCPUs (Intel Xeon).", "Its runs, timed or not, include those on the perfect crystal, and the semilocal search for the defect's structures."]}}